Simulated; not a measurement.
{"material": "amorphous Al₀.₆Si₀.₄N₁.₁₃ on Si", "family": "amorphous insulators on silicon, germanium and other cubic channels", "design": {"channel": "Si", "host": "Al", "guest": "Si", "share": 0.4, "nitrogen": 1}, "what": "one periodic stack of amorphous Al₀.₆Si₀.₄N₁.₁₃ and Si(001), with two interfaces", "formula": "Al46N98Si119", "method": "A stack is periodic, with two abrupt interfaces on Si(001), and has no native oxide, interlayer, hydrogen or fixed charge. The insulator has just enough extra anions to take the electrons of the faces' cut bonds. The insulator was melted and quenched between the faces by the learned potential PET-MAD, with every mass set to 25 u, under restraints that keep the channel whole, its back bonds free of anions, the anions apart and the film unpolarised. Then r²SCAN relaxed it for up to about eight steps at one k-point, with the channel's inner planes held, and lined up the two sides by the potentials at their atoms. The insulator's edges are medians over 6 cells of the glass alone, which PET-MAD quenched and r²SCAN relaxed. They are from PBE0 with 1/ε∞ of exact exchange, in one snapshot of PET-MAD's zero-point and 300 K vibrations. The channel's edges are HSE06's at r²SCAN's lattice, with the valence edge raised as spin–orbit coupling raises r²SCAN's. The code is our DFT code, but for the channel's lattice and spin–orbit shift and the glass's ε∞, which are VASP's.", "check_against_measurements": {"summary": "This method failed its check, against internal photoemission from one group on 12 channels and photoemission from seven groups on silicon. Between channels, a change in the insulator's conduction edge over the channel's valence edge was 0.68 eV off (root mean square), where 0.5 was allowed and predicting no change gives 0.70. A change of insulator was 0.69 eV off for electrons, against 0.64, and 0.87 for holes, against 0.92. Without silica, both were about twice as far off as predicting no change. Against internal photoemission, the conduction edges of insulators other than silica lay 0.5 eV too low on silicon, on average, and 0.5 eV too high on germanium. Barriers for holes were 0.7 eV too high on average, and Al₂O₃'s and HfO₂'s on silicon 0.9 to 2.3 eV too high. Nine of the alloy channels weren't compared, SiGe among them. The channel's gap, which the barrier for electrons subtracts, is unchecked, as are the density, the permittivity and the bonds.", "properties": {}}, "caveats": ["The potential feels no long-range field, and it sets where the ions near the interface end up, and so the interface's dipole. Melting eight pairs again in r²SCAN moved their mean barriers by up to 0.7 eV, and the standard errors leave that out.", "A stack has a gap if r²SCAN gives it over 0.3 eV at its one k-point. The others are averaged in, and the mean is unsound if they are the majority.", "By our own rule, a cell is partly crystallised if its cations' strongest Bragg peak is over half a perfect crystal's. Glassy ones have 0.15 to 0.4 of it, and some lie between.", "The hybrid's gaps of these glasses can miss those of real films by about 2 eV either way. Silica's is 9.9 eV against a measured 8.9 (Afanas'ev and Stesmans, 2000)."], "why_null": "On silicon, melts by this potential put the conduction edges of Al₂O₃, AlN and ZrO₂ 0.9 to 1.7 eV below those from internal photoemission, so such melts' barriers are left null where the cations are mostly Al or mostly Zr.", "against_photoemission": "This very pair wasn't compared. In the check's AlN on Si, the insulator's conduction edge over the channel's valence edge is 1.70 eV below one group's measured value, and the barrier for holes is 0.53 eV below what follows from that group's gap of the insulator. This design may miss by another amount.", "this_stack": {"electron_barrier_ev": null, "hole_barrier_ev": null, "r2scan_gap_at_one_k_point_ev": 0.573}, "mean_of_all_stacks": {"electron_barrier_ev": null, "hole_barrier_ev": null, "percent_with_a_gap": 30.0}, "partly_crystallised": false, "strongest_bragg_peak_of_the_cations": 0.273, "mean_atom_of_the_channel_faces": {"bonds_to_insulator_anions": 2.0, "bonds_to_insulator_cations": 0.5, "bonds_along_the_face": 0.0, "share_with_under_four_bonds": 0.0}, "largest_force_left_ev_angstrom": 0.112, "quench_ps": 13.8, "structure_from_learned_potential": {"lattice_angstrom": [[10.88, 0.0, 0.0], [0.0, 10.88, 0.0], [0.0, 0.0, 32.693]], "sites_fractional": [["Si", 0.0171, 0.0378, 0.4204], ["Si", 0.2469, 0.2371, 0.4161], ["Si", 0.0407, 0.52, 0.422], ["Si", 0.2422, 0.7387, 0.4164], ["Si", 0.5467, 0.9932, 0.4227], ["Si", 0.7157, 0.2263, 0.4288], ["Si", 0.5198, 0.5266, 0.4157], ["Si", 0.749, 0.7125, 0.4205], ["Si", 0.1327, 0.3767, 0.3759], ["Si", 0.3897, 0.1127, 0.3783], ["Si", 0.124, 0.8835, 0.3783], ["Si", 0.38, 0.6335, 0.3723], ["Si", 0.6175, 0.3661, 0.3736], ["Si", 0.8706, 0.1339, 0.3756], ["Si", 0.6377, 0.8568, 0.3759], ["Si", 0.8888, 0.6146, 0.3766], ["Si", 0.0006, 0.2539, 0.3341], ["Si", 0.2536, 0.9994, 0.3348], ["Si", 0.0019, 0.7532, 0.3351], ["Si", 0.2554, 0.5007, 0.3331], ["Si", 0.4953, 0.2442, 0.3327], ["Si", 0.754, 0.9973, 0.3347], ["Si", 0.5039, 0.7542, 0.3316], ["Si", 0.7523, 0.4962, 0.3346], ["Si", 0.125, 0.125, 0.2912], ["Si", 0.375, 0.375, 0.2912], ["Si", 0.125, 0.625, 0.2912], ["Si", 0.375, 0.875, 0.2912], ["Si", 0.625, 0.125, 0.2912], ["Si", 0.875, 0.375, 0.2912], ["Si", 0.625, 0.625, 0.2912], ["Si", 0.875, 0.875, 0.2912], ["Si", 0.0, 0.0, 0.2496], ["Si", 0.25, 0.25, 0.2496], ["Si", 0.0, 0.5, 0.2496], ["Si", 0.25, 0.75, 0.2496], ["Si", 0.5, 0.0, 0.2496], ["Si", 0.75, 0.25, 0.2496], ["Si", 0.5, 0.5, 0.2496], ["Si", 0.75, 0.75, 0.2496], ["Si", 0.125, 0.375, 0.208], ["Si", 0.375, 0.125, 0.208], ["Si", 0.125, 0.875, 0.208], ["Si", 0.375, 0.625, 0.208], ["Si", 0.625, 0.375, 0.208], ["Si", 0.875, 0.125, 0.208], ["Si", 0.625, 0.875, 0.208], ["Si", 0.875, 0.625, 0.208], ["Si", 0.0, 0.25, 0.1664], ["Si", 0.25, 0.0, 0.1664], ["Si", 0.0, 0.75, 0.1664], ["Si", 0.25, 0.5, 0.1664], ["Si", 0.5, 0.25, 0.1664], ["Si", 0.75, 0.0, 0.1664], ["Si", 0.5, 0.75, 0.1664], ["Si", 0.75, 0.5, 0.1664], ["Si", 0.125, 0.125, 0.1248], ["Si", 0.375, 0.375, 0.1248], ["Si", 0.125, 0.625, 0.1248], ["Si", 0.375, 0.875, 0.1248], ["Si", 0.625, 0.125, 0.1248], ["Si", 0.875, 0.375, 0.1248], ["Si", 0.625, 0.625, 0.1248], ["Si", 0.875, 0.875, 0.1248], ["Si", 0.9954, 0.008, 0.0819], ["Si", 0.2438, 0.2571, 0.0807], ["Si", 0.9935, 0.5081, 0.0808], ["Si", 0.255, 0.7491, 0.0837], ["Si", 0.5009, 0.001, 0.0842], ["Si", 0.7442, 0.2551, 0.0832], ["Si", 0.4933, 0.5071, 0.0819], ["Si", 0.7466, 0.7576, 0.0818], ["Si", 0.1125, 0.3824, 0.0366], ["Si", 0.3832, 0.1324, 0.0447], ["Si", 0.1385, 0.8872, 0.0464], ["Si", 0.3704, 0.6283, 0.0364], ["Si", 0.622, 0.3864, 0.0418], ["Si", 0.8679, 0.1383, 0.0392], ["Si", 0.6259, 0.8869, 0.039], ["Si", 0.8768, 0.6498, 0.0382], ["Si", 0.9625, 0.2825, 0.9925], ["Si", 0.2798, 0.9922, 0.0026], ["Si", 0.0245, 0.7784, 0.9997], ["Si", 0.2016, 0.5409, 0.9952], ["Si", 0.5061, 0.2501, 0.0], ["Si", 0.7164, 0.0446, 0.996], ["Si", 0.4865, 0.7799, 0.9969], ["Si", 0.7596, 0.5029, 0.001], ["N", 0.6454, 0.8177, 0.7854], ["Al", 0.4597, 0.9958, 0.6826], ["N", 0.8088, 0.4038, 0.5887], ["N", 0.0601, 0.0602, 0.6632], ["Al", 0.2273, 0.4554, 0.7102], ["Si", 0.4574, 0.3525, 0.4772], ["N", 0.5827, 0.9812, 0.6456], ["Al", 0.671, 0.8579, 0.9193], ["Al", 0.3962, 0.6051, 0.7755], ["Al", 0.9652, 0.9983, 0.6194], ["Al", 0.4752, 0.3213, 0.8686], ["Al", 0.3908, 0.6439, 0.4899], ["Si", 0.3534, 0.3991, 0.9293], ["N", 0.6657, 0.1522, 0.5774], ["N", 0.249, 0.5005, 0.946], ["N", 0.4178, 0.0278, 0.8185], ["N", 0.9865, 0.0071, 0.8072], ["N", 0.4807, 0.3335, 0.5313], ["N", 0.3668, 0.2194, 0.7582], ["Al", 0.8478, 0.7672, 0.6007], ["N", 0.4395, 0.7173, 0.6311], ["Al", 0.006, 0.4753, 0.8605], ["Si", 0.298, 0.0209, 0.546], ["N", 0.0722, 0.6464, 0.8706], ["N", 0.2266, 0.0701, 0.9616], ["Al", 0.2978, 0.998, 0.8555], ["N", 0.691, 0.5269, 0.9527], ["Al", 0.2314, 0.7388, 0.8539], ["N", 0.7794, 0.7059, 0.5495], ["N", 0.5242, 0.7661, 0.4993], ["Al", 0.888, 0.7734, 0.5102], ["Si", 0.5167, 0.2122, 0.5661], ["Al", 0.9638, 0.4511, 0.6105], ["Al", 0.6824, 0.3804, 0.6257], ["N", 0.0516, 0.7445, 0.5222], ["N", 0.5344, 0.7649, 0.9418], ["Si", 0.3908, 0.8574, 0.9286], ["Al", 0.1828, 0.6487, 0.9264], ["Al", 0.1125, 0.9123, 0.783], ["Si", 0.4811, 0.4424, 0.5714], ["Si", 0.6509, 0.9516, 0.7542], ["Si", 0.6778, 0.7825, 0.8346], ["N", 0.7014, 0.7249, 0.6413], ["Si", 0.6447, 0.8003, 0.5307], ["N", 0.7781, 0.2941, 0.907], ["N", 0.4041, 0.0992, 0.5781], ["Si", 0.2084, 0.5243, 0.5664], ["Al", 0.3265, 0.1104, 0.6307], ["N", 0.1712, 0.8876, 0.8375], ["Si", 0.1825, 0.2618, 0.861], ["Si", 0.9058, 0.3794, 0.4884], ["Al", 0.8988, 0.5135, 0.753], ["Si", 0.3424, 0.3484, 0.7885], ["Si", 0.7272, 0.3459, 0.7012], ["Si", 0.0009, 0.3756, 0.703], ["N", 0.5778, 0.837, 0.5777], ["Al", 0.9078, 0.6835, 0.8902], ["N", 0.0875, 0.4263, 0.5711], ["N", 0.0085, 0.3453, 0.654], ["N", 0.9893, 0.5073, 0.8023], ["Al", 0.1912, 0.1867, 0.7573], ["Si", 0.7097, 0.4403, 0.4603], ["Al", 0.7456, 0.5331, 0.554], ["N", 0.1798, 0.6534, 0.6015], ["Si", 0.4362, 0.8799, 0.4741], ["Al", 0.6771, 0.1637, 0.9264], ["Al", 0.3392, 0.1482, 0.9302], ["N", 0.6158, 0.1569, 0.9784], ["N", 0.3508, 0.6627, 0.8239], ["N", 0.411, 0.9986, 0.9017], ["N", 0.1735, 0.1081, 0.8639], ["N", 0.2892, 0.7618, 0.906], ["N", 0.0532, 0.7574, 0.7695], ["Si", 0.5744, 0.6998, 0.6065], ["Al", 0.4956, 0.2067, 0.7209], ["Al", 0.9906, 0.6777, 0.8136], ["Al", 0.1238, 0.4301, 0.7786], ["N", 0.3661, 0.0019, 0.499], ["Si", 0.3807, 0.0533, 0.7704], ["N", 0.6836, 0.4898, 0.6729], ["Al", 0.0685, 0.0502, 0.9506], ["N", 0.4466, 0.1774, 0.6677], ["Al", 0.6832, 0.7206, 0.7416], ["Al", 0.5364, 0.0285, 0.8583], ["N", 0.8484, 0.1827, 0.8429], ["Al", 0.0301, 0.1299, 0.4942], ["Si", 0.1323, 0.7879, 0.566], ["N", 0.3349, 0.268, 0.4594], ["Si", 0.8009, 0.4324, 0.9311], ["N", 0.602, 0.3192, 0.4564], ["N", 0.6154, 0.638, 0.8607], ["N", 0.7129, 0.4142, 0.8258], ["N", 0.8274, 0.3345, 0.4434], ["Si", 0.0278, 0.6975, 0.7224], ["Al", 0.1659, 0.9432, 0.6823], ["N", 0.977, 0.0085, 0.898], ["N", 0.8559, 0.5184, 0.8887], ["Al", 0.5982, 0.4272, 0.7825], ["N", 0.1378, 0.6377, 0.4344], ["N", 0.2901, 0.4792, 0.7617], ["Al", 0.089, 0.256, 0.5603], ["N", 0.9438, 0.2558, 0.5203], ["N", 0.2595, 0.5821, 0.5214], ["N", 0.8052, 0.9321, 0.6207], ["Si", 0.7895, 0.614, 0.6683], ["N", 0.0185, 0.477, 0.4724], ["Si", 0.7314, 0.275, 0.8554], ["N", 0.0965, 0.7831, 0.6862], ["N", 0.9163, 0.6114, 0.6346], ["Al", 0.2719, 0.1286, 0.4813], ["N", 0.3396, 0.4717, 0.5923], ["N", 0.3604, 0.4772, 0.6755], ["N", 0.7184, 0.2495, 0.6621], ["N", 0.4139, 0.2854, 0.9592], ["Si", 0.0625, 0.0005, 0.8543], ["Al", 0.3912, 0.8652, 0.6086], ["N", 0.7487, 0.0037, 0.9431], ["N", 0.6683, 0.5749, 0.4331], ["N", 0.5933, 0.195, 0.8718], ["N", 0.3176, 0.2862, 0.8897], ["N", 0.3173, 0.9535, 0.6552], ["N", 0.5515, 0.5863, 0.7502], ["N", 0.4675, 0.4776, 0.9006], ["N", 0.825, 0.6908, 0.8333], ["Si", 0.785, 0.9641, 0.4715], ["N", 0.4612, 0.4045, 0.8174], ["N", 0.7794, 0.4658, 0.5053], ["Si", 0.6986, 0.8849, 0.6589], ["N", 0.8606, 0.3705, 0.7273], ["N", 0.6447, 0.901, 0.8658], ["N", 0.8715, 0.4067, 0.9773], ["N", 0.2602, 0.8853, 0.5695], ["Al", 0.6865, 0.98, 0.579], ["N", 0.9357, 0.0179, 0.4667], ["N", 0.0546, 0.3303, 0.8775], ["N", 0.8381, 0.6471, 0.7211], ["N", 0.4446, 0.5033, 0.4621], ["N", 0.2029, 0.3021, 0.8091], ["N", 0.7342, 0.0656, 0.7741], ["Si", 0.7484, 0.5522, 0.8496], ["N", 0.5872, 0.5596, 0.5781], ["N", 0.3321, 0.7752, 0.4564], ["Si", 0.8877, 0.9211, 0.9317], ["Al", 0.8361, 0.2393, 0.5695], ["N", 0.8042, 0.8045, 0.4593], ["N", 0.6915, 0.8662, 0.7107], ["N", 0.9869, 0.1951, 0.9514], ["N", 0.9889, 0.9071, 0.9708], ["N", 0.1072, 0.6618, 0.9762], ["Al", 0.605, 0.151, 0.6394], ["N", 0.5934, 0.3432, 0.732], ["N", 0.5211, 0.3268, 0.6073], ["Al", 0.0588, 0.7138, 0.6366], ["N", 0.015, 0.8389, 0.5991], ["Al", 0.4567, 0.5669, 0.8522], ["N", 0.7409, 0.9325, 0.5227], ["Al", 0.1185, 0.6132, 0.4912], ["Al", 0.5258, 0.4915, 0.702], ["Al", 0.328, 0.5997, 0.6304], ["N", 0.1753, 0.1279, 0.5298], ["Al", 0.9421, 0.2108, 0.8965], ["N", 0.9775, 0.1643, 0.5959], ["Al", 0.3559, 0.3444, 0.6347], ["N", 0.0613, 0.5337, 0.7186], ["N", 0.2245, 0.0167, 0.7532], ["Si", 0.8497, 0.0799, 0.8051], ["N", 0.5038, 0.0248, 0.7373], ["N", 0.1221, 0.3164, 0.7303], ["Al", 0.5757, 0.6028, 0.9218], ["N", 0.1354, 0.1356, 0.4422], ["N", 0.6846, 0.0663, 0.4436], ["N", 0.2201, 0.2376, 0.6256], ["N", 0.3754, 0.8824, 0.9807], ["Si", 0.0703, 0.2027, 0.6397], ["N", 0.8235, 0.7844, 0.9206]]}, "structure_after_r2scan": {"lattice_angstrom": [[10.88, 0.0, 0.0], [0.0, 10.88, 0.0], [0.0, 0.0, 32.693]], "sites_fractional": [["Si", 0.008, 0.0318, 0.4206], ["Si", 0.2442, 0.2275, 0.416], ["Si", 0.0367, 0.5108, 0.4211], ["Si", 0.2356, 0.7327, 0.4169], ["Si", 0.5416, 0.982, 0.4232], ["Si", 0.7189, 0.2037, 0.4327], ["Si", 0.5156, 0.5252, 0.4163], ["Si", 0.7466, 0.7036, 0.4203], ["Si", 0.1312, 0.3697, 0.3766], ["Si", 0.3884, 0.1064, 0.379], ["Si", 0.1202, 0.8807, 0.3782], ["Si", 0.3765, 0.6308, 0.3723], ["Si", 0.5997, 0.3846, 0.3683], ["Si", 0.8575, 0.1333, 0.3754], ["Si", 0.6352, 0.85, 0.3766], ["Si", 0.8889, 0.612, 0.3773], ["Si", 0.9967, 0.2505, 0.3344], ["Si", 0.2517, 0.9968, 0.3347], ["Si", 0.0001, 0.7502, 0.3347], ["Si", 0.252, 0.4967, 0.3333], ["Si", 0.4918, 0.239, 0.3327], ["Si", 0.7488, 0.9922, 0.3345], ["Si", 0.5015, 0.7511, 0.3316], ["Si", 0.7534, 0.4985, 0.3339], ["Si", 0.125, 0.125, 0.2912], ["Si", 0.375, 0.375, 0.2912], ["Si", 0.125, 0.625, 0.2912], ["Si", 0.375, 0.875, 0.2912], ["Si", 0.625, 0.125, 0.2912], ["Si", 0.875, 0.375, 0.2912], ["Si", 0.625, 0.625, 0.2912], ["Si", 0.875, 0.875, 0.2912], ["Si", 0.0, 0.0, 0.2496], ["Si", 0.25, 0.25, 0.2496], ["Si", 0.0, 0.5, 0.2496], ["Si", 0.25, 0.75, 0.2496], ["Si", 0.5, 0.0, 0.2496], ["Si", 0.75, 0.25, 0.2496], ["Si", 0.5, 0.5, 0.2496], ["Si", 0.75, 0.75, 0.2496], ["Si", 0.125, 0.375, 0.208], ["Si", 0.375, 0.125, 0.208], ["Si", 0.125, 0.875, 0.208], ["Si", 0.375, 0.625, 0.208], ["Si", 0.625, 0.375, 0.208], ["Si", 0.875, 0.125, 0.208], ["Si", 0.625, 0.875, 0.208], ["Si", 0.875, 0.625, 0.208], ["Si", 0.0, 0.25, 0.1664], ["Si", 0.25, 0.0, 0.1664], ["Si", 0.0, 0.75, 0.1664], ["Si", 0.25, 0.5, 0.1664], ["Si", 0.5, 0.25, 0.1664], ["Si", 0.75, 0.0, 0.1664], ["Si", 0.5, 0.75, 0.1664], ["Si", 0.75, 0.5, 0.1664], ["Si", 0.125, 0.125, 0.1248], ["Si", 0.375, 0.375, 0.1248], ["Si", 0.125, 0.625, 0.1248], ["Si", 0.375, 0.875, 0.1248], ["Si", 0.625, 0.125, 0.1248], ["Si", 0.875, 0.375, 0.1248], ["Si", 0.625, 0.625, 0.1248], ["Si", 0.875, 0.875, 0.1248], ["Si", 0.9952, 0.0069, 0.0824], ["Si", 0.2437, 0.2558, 0.0814], ["Si", 0.9935, 0.5061, 0.0809], ["Si", 0.2552, 0.7488, 0.0837], ["Si", 0.5006, 0.0003, 0.0844], ["Si", 0.7441, 0.253, 0.0833], ["Si", 0.494, 0.5049, 0.0823], ["Si", 0.7478, 0.755, 0.0822], ["Si", 0.111, 0.3767, 0.0368], ["Si", 0.3785, 0.1275, 0.0447], ["Si", 0.1353, 0.8841, 0.0465], ["Si", 0.3697, 0.6234, 0.0366], ["Si", 0.6189, 0.3813, 0.0419], ["Si", 0.8656, 0.1325, 0.0393], ["Si", 0.6249, 0.8816, 0.0394], ["Si", 0.8743, 0.645, 0.0377], ["Si", 0.9601, 0.2753, 0.9938], ["Si", 0.2767, 0.9857, 0.0031], ["Si", 0.0226, 0.7712, 0.0008], ["Si", 0.2017, 0.5341, 0.9969], ["Si", 0.5043, 0.242, 0.0012], ["Si", 0.7142, 0.0365, 0.997], ["Si", 0.4844, 0.7745, 0.9982], ["Si", 0.7574, 0.496, 0.0016], ["N", 0.6391, 0.8026, 0.7854], ["Al", 0.4534, 0.9814, 0.6828], ["N", 0.8021, 0.3873, 0.5886], ["N", 0.0528, 0.0428, 0.6624], ["Al", 0.2229, 0.4384, 0.7101], ["Si", 0.4572, 0.3377, 0.4757], ["N", 0.5778, 0.965, 0.6464], ["Al", 0.6675, 0.8486, 0.9196], ["Al", 0.3914, 0.5915, 0.7756], ["Al", 0.9582, 0.9826, 0.6186], ["Al", 0.4709, 0.3114, 0.8696], ["Al", 0.3859, 0.6313, 0.4897], ["Si", 0.3497, 0.3888, 0.9303], ["N", 0.6601, 0.1369, 0.5786], ["N", 0.2467, 0.4907, 0.9472], ["N", 0.4138, 0.0113, 0.8191], ["N", 0.9812, 0.995, 0.8073], ["N", 0.4817, 0.3177, 0.5305], ["N", 0.3637, 0.2055, 0.7591], ["Al", 0.842, 0.7521, 0.6002], ["N", 0.4346, 0.7004, 0.6317], ["Al", 0.0016, 0.4635, 0.8608], ["Si", 0.2919, 0.0076, 0.5458], ["N", 0.068, 0.6343, 0.8702], ["N", 0.2234, 0.0605, 0.9611], ["Al", 0.2934, 0.9846, 0.8563], ["N", 0.6875, 0.5173, 0.9527], ["Al", 0.2262, 0.7268, 0.8545], ["N", 0.7736, 0.6902, 0.5496], ["N", 0.5181, 0.7534, 0.4997], ["Al", 0.8862, 0.7426, 0.5092], ["Si", 0.5123, 0.1968, 0.5662], ["Al", 0.9571, 0.4339, 0.6106], ["Al", 0.6766, 0.3631, 0.6256], ["N", 0.0482, 0.7257, 0.523], ["N", 0.5312, 0.7567, 0.9423], ["Si", 0.3878, 0.8483, 0.9295], ["Al", 0.1823, 0.6389, 0.9281], ["Al", 0.1067, 0.8994, 0.7835], ["Si", 0.4758, 0.4264, 0.5707], ["Si", 0.6454, 0.9355, 0.7541], ["Si", 0.6724, 0.77, 0.8349], ["N", 0.6974, 0.7084, 0.6413], ["Si", 0.6385, 0.787, 0.5308], ["N", 0.7741, 0.2837, 0.9071], ["N", 0.3993, 0.0844, 0.5784], ["Si", 0.2031, 0.5087, 0.5658], ["Al", 0.3219, 0.094, 0.6306], ["N", 0.1648, 0.8756, 0.8383], ["Si", 0.1784, 0.2507, 0.8613], ["Si", 0.9036, 0.3683, 0.4883], ["Al", 0.8938, 0.4977, 0.7539], ["Si", 0.3391, 0.3358, 0.7888], ["Si", 0.7222, 0.3299, 0.7015], ["Si", 0.9964, 0.3598, 0.7033], ["N", 0.5702, 0.8205, 0.5785], ["Al", 0.9048, 0.672, 0.8904], ["N", 0.0828, 0.4105, 0.5721], ["N", 0.0011, 0.328, 0.6543], ["N", 0.986, 0.4939, 0.8024], ["Al", 0.1872, 0.1733, 0.7589], ["Si", 0.7085, 0.427, 0.4584], ["Al", 0.7387, 0.5167, 0.5534], ["N", 0.1759, 0.638, 0.6011], ["Si", 0.4309, 0.8682, 0.4742], ["Al", 0.6725, 0.154, 0.9274], ["Al", 0.3376, 0.1383, 0.9309], ["N", 0.614, 0.1489, 0.9794], ["N", 0.3441, 0.6493, 0.8238], ["N", 0.4071, 0.9893, 0.902], ["N", 0.1708, 0.0971, 0.8625], ["N", 0.2878, 0.751, 0.9061], ["N", 0.0474, 0.744, 0.7693], ["Si", 0.569, 0.683, 0.6067], ["Al", 0.4906, 0.1909, 0.7213], ["Al", 0.9866, 0.6647, 0.8139], ["Al", 0.12, 0.418, 0.7783], ["N", 0.36, 0.9899, 0.4992], ["Si", 0.3754, 0.0386, 0.7714], ["N", 0.6794, 0.473, 0.6729], ["Al", 0.0643, 0.0427, 0.9519], ["N", 0.4429, 0.1601, 0.6681], ["Al", 0.6778, 0.7047, 0.7418], ["Al", 0.5322, 0.0164, 0.8588], ["N", 0.842, 0.1717, 0.842], ["Al", 0.0267, 0.1181, 0.4936], ["Si", 0.1281, 0.7725, 0.5662], ["N", 0.3316, 0.2562, 0.46], ["Si", 0.7971, 0.422, 0.9318], ["N", 0.6012, 0.3035, 0.4529], ["N", 0.6102, 0.627, 0.8605], ["N", 0.7088, 0.4037, 0.826], ["N", 0.8272, 0.3178, 0.4445], ["Si", 0.0212, 0.6816, 0.7225], ["Al", 0.1575, 0.9229, 0.6786], ["N", 0.9722, 0.0039, 0.8981], ["N", 0.8516, 0.5074, 0.889], ["Al", 0.5932, 0.415, 0.7829], ["N", 0.134, 0.6282, 0.4342], ["N", 0.2871, 0.465, 0.7612], ["Al", 0.0819, 0.242, 0.5592], ["N", 0.9403, 0.2441, 0.5205], ["N", 0.2559, 0.5666, 0.5213], ["N", 0.7992, 0.9157, 0.6207], ["Si", 0.7849, 0.597, 0.6682], ["N", 0.013, 0.4692, 0.4724], ["Si", 0.7268, 0.2638, 0.8557], ["N", 0.0896, 0.7648, 0.6856], ["N", 0.9111, 0.5939, 0.6348], ["Al", 0.2664, 0.1169, 0.4811], ["N", 0.3339, 0.4546, 0.5918], ["N", 0.3564, 0.4599, 0.6752], ["N", 0.7121, 0.2338, 0.6625], ["N", 0.4136, 0.275, 0.959], ["Si", 0.0579, 0.9914, 0.8545], ["Al", 0.3891, 0.8484, 0.6075], ["N", 0.7446, 0.9942, 0.9434], ["N", 0.6661, 0.5647, 0.4333], ["N", 0.5887, 0.1845, 0.8718], ["N", 0.3126, 0.2764, 0.8903], ["N", 0.3127, 0.9365, 0.6548], ["N", 0.5471, 0.5714, 0.7501], ["N", 0.4631, 0.4674, 0.9011], ["N", 0.8202, 0.6788, 0.8333], ["Si", 0.781, 0.9479, 0.4742], ["N", 0.4565, 0.393, 0.8179], ["N", 0.7738, 0.4517, 0.5047], ["Si", 0.6934, 0.8688, 0.6589], ["N", 0.8555, 0.3563, 0.7275], ["N", 0.6404, 0.8893, 0.8658], ["N", 0.8677, 0.3986, 0.9778], ["N", 0.2552, 0.8715, 0.5699], ["Al", 0.6796, 0.9649, 0.5792], ["N", 0.9296, 0.0068, 0.4674], ["N", 0.0493, 0.3177, 0.8774], ["N", 0.8349, 0.6313, 0.721], ["N", 0.4444, 0.4904, 0.4624], ["N", 0.1993, 0.292, 0.8093], ["N", 0.73, 0.0491, 0.7736], ["Si", 0.7439, 0.5415, 0.8502], ["N", 0.5815, 0.5438, 0.5783], ["N", 0.3243, 0.7642, 0.4579], ["Si", 0.8843, 0.9131, 0.9316], ["Al", 0.8316, 0.2244, 0.5686], ["N", 0.7991, 0.7892, 0.4619], ["N", 0.6866, 0.8494, 0.7108], ["N", 0.9826, 0.1868, 0.9523], ["N", 0.9865, 0.8972, 0.9702], ["N", 0.1081, 0.6553, 0.9775], ["Al", 0.6009, 0.133, 0.6399], ["N", 0.5885, 0.3282, 0.7325], ["N", 0.5148, 0.3117, 0.6072], ["Al", 0.053, 0.6948, 0.636], ["N", 0.0099, 0.8225, 0.5995], ["Al", 0.4508, 0.5568, 0.853], ["N", 0.7291, 0.9214, 0.5246], ["Al", 0.1177, 0.6, 0.4903], ["Al", 0.5209, 0.4754, 0.7021], ["Al", 0.3235, 0.5824, 0.6301], ["N", 0.1703, 0.1151, 0.5301], ["Al", 0.9385, 0.1991, 0.8977], ["N", 0.9719, 0.149, 0.5955], ["Al", 0.3514, 0.3286, 0.6344], ["N", 0.057, 0.5182, 0.719], ["N", 0.2206, 0.0044, 0.7554], ["Si", 0.8444, 0.0674, 0.8049], ["N", 0.4978, 0.0085, 0.7375], ["N", 0.1176, 0.3013, 0.7309], ["Al", 0.5695, 0.5929, 0.9233], ["N", 0.1291, 0.1273, 0.4426], ["N", 0.68, 0.05, 0.4474], ["N", 0.2158, 0.2216, 0.6279], ["N", 0.3728, 0.8753, 0.9813], ["Si", 0.0647, 0.1862, 0.6394], ["N", 0.8211, 0.7769, 0.9193]]}, "definitions": "The barrier for holes is the channel's valence edge less the insulator's, and that for electrons is the insulator's conduction edge less the channel's. By our own rule, the glass's valence edge passes over one filled level for every 20 anions, which in oxides usually puts it 0.2 to 0.7 eV under the highest, and with nitrogen can put it further. Its conduction edge passes over up to as many empty levels that are spread over fewer than ten atoms.", "run_times": ["r²SCAN and HSE06 on the channel's crystal in our DFT code (8 atoms): 26 s on 16 vCPUs (Intel Xeon).", "melt, quench and vibrations of the glass with PET-MAD, 6 runs (143 atoms): 4,135 to 4,321 s each on 4 vCPUs (AMD EPYC).", "r²SCAN relaxation of the glass in our DFT code, 6 runs (143 atoms): 68 to 460 s each on 16 vCPUs (AMD EPYC).", "levels of the glass in our DFT code, once with HSE06 and twice with dielectric-dependent PBE0, 6 runs (143 atoms): 167 to 442 s each on 16 vCPUs (AMD EPYC, Intel Xeon).", "melt and quench of the insulator on the channel with PET-MAD, 10 runs (263 atoms): 543 to 1,493 s each on 16 vCPUs (AMD EPYC, Intel Xeon).", "r²SCAN relaxation of the stack in our DFT code, 10 runs (263 atoms): 95 to 494 s each on 16 vCPUs (AMD EPYC, Intel Xeon)."]}